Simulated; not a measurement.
{"formula": "SrNi2GeP", "space_group": "I4mm", "property": "Bader charges", "method": {"name": "r²SCAN, with Bader's analysis of the density", "program": "our DFT code", "known_error": "In our tests on over 100 crystals, our DFT code's and VASP's mean charges of an element differed by 0.01 e in the median, and by about 0.3 e at most, in perchlorates, where our DFT code's match a calculation with all the electrons."}, "notes": ["A Bader charge is not an oxidation state: in a salt it's usually smaller, and in an alloy it also counts how the atoms share the space.", "Our own script averages the atoms' charges, and gives any maximum of the density on a bond between two like atoms of a non-metal or metalloid to those atoms.", "Electrons between the atoms, as in an electride, count as an atom's unless the density has a maximum there."], "structure": {"cell": {"a": 4.036, "c": 10.392}, "sites": [["Sr", "2a", 0, 0, 0], ["Ni", "4b", 0, 0.5, 0.2404], ["Ge", "2a", 0, 0, 0.3563], ["P", "2a", 0, 0, 0.6445]], "relaxed_in": "r²SCAN", "starting_structure": "a calculated one from the Open Quantum Materials Database"}, "values": {"mean_charges_e": {"Sr": 1.39, "Ni": -0.11, "Ge": -0.35, "P": -0.81}, "mean_basin_volumes_Å3": {"Sr": 17.4, "Ni": 13.5, "Ge": 20.2, "P": 20.1}}, "ground_state": {"method": "r²SCAN", "program": "our DFT code", "energy_above_hull_meV_per_atom": 24, "magnetic_order": "none"}, "run_times": {"this_property": ["Our DFT code, r²SCAN single point with Bader charges (5 atoms, 1,125 k-points): 16 s on 4 vCPUs (AMD EPYC)."]}}